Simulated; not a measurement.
{"formula": "Al2AsP", "space_group": "P-4m2", "property": "point defect", "of": {"defect": "O on As's site"}, "method": {"name": "r²SCAN supercell at one k-point, searched from several starting structures in PBEsol, corrected for its size, and set against HSE06's band edges", "program": "VASP 6.6.1, with our DFT code for the band edges and the permittivity, and pydefect 0.10.1 for the correction"}, "notes": ["Charges from +1 to −1 were calculated, in a supercell of 48 atoms whose images lie 10.4 Å apart. There, at one mean-value k-point, away from Γ, VASP relaxed ten defect structures with PBEsol, and then, with r²SCAN, the best at each charge that the defect held. A relaxation stops, often at its first step in the second functional, once it is predicted to gain under 4 meV more in the first or 8 meV in the second, and that gain is counted. One that runs out of steps may have up to 50 meV left. The size correction (after Kumagai and Oba) uses a static permittivity of 9.8 to 9.9 by axis.", "O₂ is taken as no richer than at 1000 K and 1 bar, and all else is at 0 K.", "Only the nearest neighbours are listed, so longer bonds may be left out.", "The remaining notes are on the crystal's structure and ground state.", "The gap in r²SCAN is typically 20 to 30% too narrow, by our tests."], "caution": "Some of these results are doubtful; see the notes after them.", "values": {"host_band_gap_eV": 1.92, "stable_charges": null, "transition_levels": [{"charges": "+1/0", "above_valence_band_eV": null, "below_conduction_band_eV": null}, {"charges": "0/-1", "above_valence_band_eV": null, "below_conduction_band_eV": null}], "formation_energy_with_fermi_level_at_valence_band_top_eV": {"+1": 1.29, "0": null, "-1": 4.42}, "formation_energy_with_fermi_level_in_mid_gap_eV": null, "growth_for_these_energies": {"favours_the_defect": "most", "chemical_potentials_from_elements_at_0_K_eV": {"O": -5.51, "As": -1.25}, "in_equilibrium_with": ["the phases into which the crystal would decompose, in its place", "elemental Al", "solid AlAs from the Materials Project", "solid Al₂O₃ from the Materials Project"]}, "unpaired_electrons": {"+1": 0, "0": 1, "-1": 0}}, "structure": {"cell": {"a": 3.943, "c": 5.578}, "sites": [["Al", "2g", 0, 0.5, 0.2581], ["As", "1a", 0, 0, 0], ["P", "1c", 0.5, 0.5, 0.5]], "relaxed_in": "r²SCAN", "starting_structure": "a calculated one, made by putting other elements into a structure from the Materials Project or the Crystallography Open Database and relaxing it with the learned potential PET-OMat"}, "ground_state": {"method": "r²SCAN", "program": "our DFT code", "energy_above_hull_meV_per_atom": 7, "magnetic_order": "none"}, "notes_on_the_results": {"notes": ["Aligned by the mean electrostatic potential, HSE06's valence-band top lies 0.28 eV below r²SCAN's, and its conduction-band bottom 0.05 eV above r²SCAN's, whose gap is 1.59 eV with the supercell's settings. Unless it is said below, a deep level stays put while those edges move, so its depth changes by that edge's shift.", "The charges' crossing (+1/−1) lies 1.57 eV above the valence-band top.", "At a charge of +1, it has 3 Al at 1.93 Å, where As had 4 Al at 2.44 Å (of which 1 Al is now 3.50 Å away), and lies 0.6 Å off the site. At a charge of −1, it has 3 Al at 1.84 to 2.04 Å, where As had 4 Al at 2.44 Å (of which 1 Al is now 3.12 Å away), and lies 0.9 Å off the site, and one Al atom has moved 0.9 Å towards the defect's site. At a charge of 0 the defect has the localised electron. 29% of its orbital is on one Al, with 13% on one O, 15% in all on two P and 7% on one As nearby. The Al's 2 bonds to P, of 2.33 Å, lengthen by 0.05 Å, and its bond to As, of 2.40 Å, lengthens by 0.07 Å. The Al moves 0.44 Å relative to those neighbours.", "These energies put the crystal 7 meV per atom above its competing phases of other formulas, which is within the functional's error, so it is taken as level with them, which narrows the chemical potentials' range or fixes them.", "The following capture's numbers are only for information, and aren't settled, since the energy of one of its two charges isn't. At a charge of 0 the defect can capture a hole from the valence-band top, which frees 1.42 eV. The atoms then move, by 2.6 amu^½ Å in mass-weighted distance, and give 0.53 eV to phonons, so the emission peaks at 0.89 eV. Of that relaxation, 0.07 eV is the correction for the cell's size, mostly for the ions' polarisation beyond it. The motion and its forces are only those within the cell. By the forces that set off that motion, the phonons' mean energy is 35 meV, and so the Huang–Rhys factor is 15. That makes the band 0.32 eV wide at half its height in the cold, and 0.42 eV at 300 K. The two states' parabolas cross 0.37 eV up, which is the classical barrier to capture without light. Any error in HSE06's gap passes into these energies.", "At a charge of 0 the electron is loosely trapped. In our tests such ones came out up to 1.1 eV deeper than in HSE06, so that charge's energy and levels aren't settled. That charge may be the lowest in mid-gap, so the energy there isn't settled.", "These numbers aren't settled, and are only for information. The charges that came out stable are +1, 0 and −1. With the Fermi level at the valence-band top, the formation energy came out at 2.71 eV at a charge of 0. A localised carrier's energy is from an orbital of the distorted cell without it, and moves with its band edge from r²SCAN to HSE06. Counted from the valence-band top, the runs put the level (+1/0) at 1.42 eV and the level (0/−1) at 1.71 eV. In mid-gap the formation energy came out at 2.25 eV.", "Another form of this crystal is 3 meV per atom lower, so this one may be unstable to a distortion that this supercell can't hold."], "on_the_method": {"known_error": "Twenty donors' levels were 0.15 eV from measured ones on average, but the seven deeper than 0.1 eV were 0.4 off and the worst 1.4; formation energies were 0.5 eV off for Schottky and Frenkel pairs, nearly all in halides, and a like calculation of neutral oxygen vacancies was 0.8 eV off."}}, "run_times": {"this_property": ["Our DFT code, r²SCAN single point (4 atoms, 96 k-points): 5 s on 4 vCPUs (AMD EPYC).", "Our DFT code, HSE06 single point (4 atoms, 108 k-points): 10 s on 16 vCPUs (AMD EPYC).", "Our DFT code, r²SCAN single point with band energies (4 atoms, 216 k-points, bands at 4 k-points): 6 s on 4 vCPUs (AMD EPYC).", "Our DFT code, r²SCAN DFPT Γ-point phonons, permittivity and Born charges with their ground state (4 atoms, 245 k-points, 700-point k-mesh for the density and further k-points of its own for the field's response): 57 s on 4 vCPUs (AMD EPYC).", "pydefect, finite-size charge corrections, 11 runs: 2 to 3 s each on 4 vCPUs, summing to 25 s.", "Its runs, timed or not, include those on the perfect crystal, and any on an element, but not those behind its hull of competing phases."]}}